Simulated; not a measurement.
{"formula": "GeSi3", "space_group": "P-4m2", "property": "point defect", "of": {"defect": "interstitial H"}, "method": {"name": "r²SCAN supercell at one k-point, searched from several starting structures in PBEsol, corrected for its size, and set against HSE06's band edges, with the energies of the states that are stable or nearly so from a larger supercell of 96 atoms", "program": "VASP 6.6.1, with our DFT code for the band edges and the permittivity, and pydefect 0.10.1 for the correction", "known_error": "Hydrogen's levels were 0.07 eV from measured ones on average in eight semiconductors; formation energies were 0.5 eV off for Schottky and Frenkel pairs, nearly all in halides, and a like calculation of neutral oxygen vacancies was 0.8 eV off; those tests had no larger supercell."}, "notes": ["H₂ is taken as no richer than at 1000 K and 1 bar, and all else is at 0 K.", "Only its likeliest places were calculated, so a lower one may have been missed. Only the nearest neighbours are listed, so longer bonds may be left out."], "structure": {"cell": {"a": 3.885, "c": 5.493}, "sites": [["Ge", "1a", 0, 0, 0], ["Si", "1c", 0.5, 0.5, 0.5], ["Si", "2g", 0, 0.5, 0.2549]], "relaxed_in": "r²SCAN", "starting_structure": "an ordered model of a disordered alloy, made by putting other elements into a structure from the Materials Project or the Crystallography Open Database and relaxing it with the learned potential PET-OMat"}, "values": {"host_band_gap_eV": 0.93, "stable_charges": [1, -1], "transition_levels": [{"charges": "+1/-1", "above_valence_band_eV": 0.58, "below_conduction_band_eV": 0.35}], "formation_energy_with_fermi_level_at_valence_band_top_eV": {"+1": 1.62, "0": 2.51, "-1": 2.77}, "formation_energy_with_fermi_level_in_mid_gap_eV": 2.08, "growth_for_these_energies": {"favours_the_defect": "most", "chemical_potentials_from_elements_at_0_K_eV": {"H": -0.71}, "in_equilibrium_with": ["H₂ gas at 1000 K and 1 bar"]}, "capture_of_a_carrier": {"charge_before": 0, "captures": "electron", "zero_phonon_line_eV": 0.67, "relaxation_energy_eV": 1.15, "mean_phonon_energy_meV": null, "huang_rhys_factor": null, "classical_barrier_to_nonradiative_capture_eV": null, "emission_peak_if_radiative_eV": null, "emission_width_at_300_K_eV": null}}, "ground_state": {"method": "r²SCAN", "program": "our DFT code", "energy_above_hull_meV_per_atom": 8, "magnetic_order": "none"}, "notes_on_the_results": {"notes": ["Charges from +1 to −1 were calculated, in a supercell of 48 atoms whose images lie 10.3 Å apart. There, at one mean-value k-point, away from Γ, VASP relaxed 17 defect structures with PBEsol, and then, with r²SCAN, the best at each charge that the defect held. A relaxation stops, often at its first step in the second functional, once it is predicted to gain under 4 meV more in the first or 8 meV in the second, and that gain is counted. One that runs out of steps may have up to 50 meV left. The size correction (after Kumagai and Oba) uses a static permittivity of 12.3.", "Aligned by the mean electrostatic potential, HSE06's valence-band top lies 0.23 eV below r²SCAN's, and its conduction-band bottom 0.12 eV above r²SCAN's, whose gap is 0.57 eV with the supercell's settings. Unless it is said below, a deep level stays put while those edges move, so its depth changes by that edge's shift.", "With r²SCAN, VASP also relaxed the states that are stable or nearly so in a larger supercell, of 96 atoms whose images lie 13.5 Å apart, and corrected them likewise. That changed their energies by −0.01 eV at +1, −0.10 eV at 0 and +0.02 eV at −1. The results include those changes, while the structures, the relaxation that follows a capture and any other state's energy are the first cell's. Counting from the valence-band top, the first cell alone gave (+1/−1) at 0.56 eV.", "The level (+1/−1) takes more than one electron at once (negative U), and there the charge 0 lies 0.32 eV higher.", "At a charge of +1, it has 2 Si at 1.58 Å. At a charge of −1, it has 1 Si at 1.67 Å.", "At a charge of 0 the defect can capture an electron from the conduction-band bottom, which frees 0.67 eV. The atoms then rearrange, by 5.7 amu^½ Å in mass-weighted distance, and give 1.15 eV to phonons, which is more than that, so it gives off no light. An atom moves by 1.5 Å or more, so that distance is too long if a like site lies nearer. By the forces that set off that motion, the phonons' mean energy is 7 meV, and so the Huang–Rhys factor is 161. The two states' parabolas cross 0.05 eV up, which is the classical barrier to capture without light. Any error in HSE06's gap passes into these energies. This capture is at the level (0/−1), 0.26 eV above the valence-band top and 0.67 eV below the conduction-band bottom. That isn't among the levels above, since the state at a charge of 0 misses being stable by 0.32 eV where it comes nearest. In that state, with one unpaired electron and 60% of the atoms' spin on two Si, it has 2 Si at 1.59 to 1.68 Å. One pair of parabolas doesn't describe so long a move, so the phonons' energy, the Huang–Rhys factor and the barrier can't be trusted. In our tests in GaN, this method's emission peaks were 0.15 to 0.9 eV too low.", "The remaining notes are on the crystal's structure and ground state.", "At its size, the gap in r²SCAN is typically 20 to 40% too narrow, by our tests, and can be under half the real one."]}, "run_times": {"this_property": ["Our DFT code, r²SCAN single point (4 atoms, 108 k-points): 3 s on 4 vCPUs (AMD EPYC).", "Our DFT code, HSE06 single point with band energies (4 atoms, 245 k-points, bands at 4 k-points): 32 s on 16 vCPUs (AMD EPYC).", "Our DFT code, r²SCAN single point with band energies (4 atoms, 216 k-points, bands at 4 k-points): 5 s on 4 vCPUs (AMD EPYC).", "Our DFT code, r²SCAN DFPT Γ-point phonons, permittivity and Born charges with their ground state (4 atoms, 256 k-points, 1,372-point k-mesh for the density and further k-points of its own for the field's response): 28 s on 4 vCPUs (AMD EPYC).", "pydefect, finite-size charge corrections, 20 runs: 2 s each on 4 vCPUs (AMD EPYC), summing to 40 s.", "Its runs, timed or not, include those on the perfect crystal, and any on an element, but not those behind its hull of competing phases."]}}